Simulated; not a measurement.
{"formula": "BaSi7P10", "space_group": "P1", "property": "self-trapping of a carrier as a small polaron", "of": {"carrier": "hole"}, "method": {"name": "r²SCAN supercell at one k-point, searched from several distortions in PBEsol, with the carrier's self-interaction avoided by taking its energy from an orbital of the distorted, neutral cell and its forces from a run with a twentieth of it, and corrected for the cell's size", "program": "VASP 6.6.1, with our DFT code for the permittivities, and pydefect 0.10.1 for the correction", "known_error": "In 34 cases in oxides and halides, of which only three were free holes, it agreed with measurement on whether a carrier traps itself."}, "notes": ["Only a few of the crystal's bonds and sites were distorted, so a trap elsewhere isn't ruled out."], "caution": "Some of these results are doubtful; see the notes after them.", "structure": {"cell": {"a": 6.218, "b": 8.157, "c": 8.203, "alpha": 106.8, "beta": 98.75, "gamma": 105.32}, "sites": [["Ba", "1a", -0.002, 0.0011, 0.0004], ["Si", "1a", 0.0407, 0.825, 0.4482], ["Si", "1a", 0.2354, 0.586, 0.0878], ["Si", "1a", 0.4145, 0.2986, 0.7394], ["Si", "1a", 0.4861, 0.6427, 0.5236], ["Si", "1a", 0.5692, 0.0114, 0.3634], ["Si", "1a", 0.6651, 0.3833, 0.1722], ["Si", "1a", 0.9463, 0.4645, 0.6196], ["P", "1a", 0.1008, 0.3566, 0.8182], ["P", "1a", 0.2087, 0.7265, 0.6459], ["P", "1a", 0.2784, 0.092, 0.4575], ["P", "1a", 0.3527, 0.4327, 0.2535], ["P", "1a", 0.4493, 0.8453, 0.0837], ["P", "1a", 0.5436, 0.1678, 0.9136], ["P", "1a", 0.6659, 0.554, 0.7262], ["P", "1a", 0.7554, 0.9069, 0.5576], ["P", "1a", 0.8352, 0.255, 0.3486], ["P", "1a", 0.9178, 0.6393, 0.1659]], "relaxed_in": "r²SCAN", "starting_structure": "a calculated one from the Open Quantum Materials Database"}, "values": {"trapping_energy_eV": 0.0}, "ground_state": {"method": "r²SCAN", "program": "our DFT code", "energy_above_hull_meV_per_atom": 0, "magnetic_order": "none"}, "notes_on_the_results": {"notes": ["The supercell has 54 atoms, and its images lie 9.6 Å apart. In that cell, at one mean-value k-point, away from Γ, VASP relaxed three starting distortions with PBEsol, and then with r²SCAN the lowest that stayed localised. In r²SCAN, at that k-point, the undistorted cell's highest filled orbital is 89% on P and 9% on Si, counting only what lies within spheres about the atoms.", "No self-trapped hole was found. Held on a single P (one with 2 Ba and 2 Si neighbours), it costs 0.01 eV more than a free hole at the valence-band top, and is on the verge of spreading out. So the trapping energy is given as 0, though that cost is within this method's error. A large polaron, wider than the cell, isn't ruled out.", "A starting distortion around a single atom was calculated for P, and for no other element. A lower state may have been missed, since the starting structures covered three of the ten sites of P.", "The remaining notes are on the crystal's structure and ground state.", "At its size, the gap in r²SCAN is typically 20 to 40% too narrow, by our tests, and can be under half the real one."]}, "run_times": {"this_property": ["Our DFT code, r²SCAN single point (18 atoms, 36 k-points): 16 s on 4 vCPUs (AMD EPYC).", "Our DFT code, r²SCAN DFPT Γ-point phonons, permittivity and Born charges with their ground state (18 atoms, 80 k-points, further k-points of its own for the field's response): 3.5 min on 16 vCPUs (AMD EPYC).", "pydefect, finite-size charge corrections, 4 runs: 3 to 4 s each on 4 vCPUs, summing to 14 s."]}}